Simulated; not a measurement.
{"formula": "Ca3Ni2Al7", "space_group": "R-3m", "property": "orbital make-up of the electronic states", "method": {"name": "r²SCAN, with Löwdin's projections of the states", "program": "our DFT code", "known_error": "In our tests on 61 crystals, our DFT code and VASP agreed within 0.05 eV on a centre and 1 point on a share nine times in ten, but another choice of orbitals often changes a share by 10 to 60% of itself, and typically moves a centre by 0.1 eV, or by 0.3 for an early metal's d and 0.7 for a metal's p."}, "notes": ["Our DFT code projects the states on free atoms' orbitals, made orthogonal by Löwdin's method, and our own script averages over energy, so counts and shares are approximate.", "A shell's centre is the mean energy of the middle 80% of its filled states, over all its element's atoms, and its marks are the means around their 10% and 90% points. Its count includes its share of the bonds, so a formally empty shell has one too.", "Energies are from the Fermi level, and states are counted down to −12 eV, or −17 for Al 3p. A shell may have gaps between its marks, so its centre is a mean and needn't be a level. Weight in a distant band can pull a mark far out, and the centre too.", "Densities of states are of both spins, and are converged to about 5%, except beside narrow peaks and in dips. Those at the Fermi level are averaged over about 0.1 eV, so beside a steep edge they take in its tail.", "The rest of the states lies in shells that aren't named, such as most elements' outer s, or in no orbital, as between the atoms. Most metals' empty p shells aren't projected on, so their neighbours' counts and shares take in part of that weight.", "The empty d shell of Ca is projected on for the shares, and not for the counts.", "The d shell of Ca is wide enough to take in part of the neighbours' states, so its weight at the Fermi level can be too high."], "values": {"filled_shells": {"Ni 3d": {"electrons_per_atom": 9.0, "centre_eV": -1.96, "lower_mark_eV": -3.1, "upper_mark_eV": -0.8}, "Al 3p": {"electrons_per_atom": 2.6, "centre_eV": -2.95, "lower_mark_eV": -6.8, "upper_mark_eV": -0.5}}, "states_at_the_fermi_level_per_eV_per_atom": 0.49, "mean_states_per_eV_per_atom_in_ranges_from_the_fermi_level": {"−1.5 to 0 eV": 0.7, "−0.3 to 0 eV": 0.5, "0 to 0.3 eV": 0.45, "0 to 1.5 eV": 0.35}, "shares_at_the_fermi_level_percent": {"Al 3p": 45, "Ca 3d": 23, "Ni 3d": 17, "the rest": 15}, "states_at_the_fermi_level_per_eV_per_atom_of_its_element": {"Ca 3d": 0.45, "Ni 3d": 0.5, "Al 3p": 0.38}}, "structure": {"cell": {"a": 5.53, "c": 25.339}, "sites": [["Ca", "3a", 0, 0, 0], ["Ca", "6c", 0, 0, 0.1452], ["Ni", "6c", 0, 0, 0.3349], ["Al", "3b", 0, 0, 0.5], ["Al", "18h", 0.1654, 0.8346, 0.2598]], "relaxed_in": "r²SCAN", "starting_structure": "a calculated one from the Alexandria database"}, "ground_state": {"method": "r²SCAN", "program": "our DFT code", "energy_above_hull_meV_per_atom": 38, "magnetic_order": "none"}, "notes_on_the_results": {"notes": ["Within 1.5 eV of the Fermi level the density of states, per eV and atom and averaged over about 0.1 eV, is highest (1.04) at −1.15 eV. It stays above half of that from −1.58 to −0.43 eV, which reaches beyond those 1.5 eV. Within 1.5 eV of the Fermi level it is lowest (0.23) at +1.45 eV."]}, "run_times": {"this_property": ["Our DFT code, r²SCAN single point with density of states, 2 runs (12 atoms, 8×8×8 k-mesh, 14×14×14 k-mesh for the density of states): 17 to 21 s each on 16 vCPUs (AMD EPYC).", "Of these, the runs added for the analysis of the shells (methods run: r²SCAN) used 4.5 vCPU-minutes.", "Of these, the runs added for the analysis of the Fermi level (methods run: r²SCAN) used 5.6 vCPU-minutes.", "A calculation may also rest on runs that weren't added for it."]}}